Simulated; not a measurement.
{"formula": "SrIrO3", "space_group": "Pnma", "property": "vacancy", "of": {"defect": "Sr vacancy", "charge": 0}, "method": {"name": "r²SCAN supercell, relaxed in a fixed cell", "program": "dft", "known_error": "In 25 pure metals the vacancy's energy was 0.3 eV from the measured one on average and up to 1.1 eV off; no alloy or metallic compound was checked, and of magnetic compounds only two oxides, whose O vacancies were 0.3 and 0.9 eV too high."}, "notes": ["It is in a ferromagnetic supercell of 80 atoms that repeats every 11.2 Å.", "In the compound the chemical potential of Sr is at most its element's, and wherever it is lower, the vacancy costs less by as much.", "The values leave out spin–orbit coupling.", "The remaining notes are on the crystal's structure and ground state.", "A real form can lie above another if it is made at high pressure or temperature. DFT can also misrank two forms, as r²SCAN puts rutile above anatase, and hcp Co above bcc.", "Without a U, r²SCAN can turn an insulating oxide or halide with moments into a metal.", "r²SCAN can give a metal moments that are too large, or that the real one lacks, and can choose the wrong order."], "caution": "The crystal's structure or ground state is in some doubt; see the notes after the results.", "values": {"formation_energy_with_its_atom_put_in_its_element_eV": 6.76, "the_same_with_no_atom_moved_eV": 7.48, "element_as": "fcc Sr (space group Fm-3m, ferromagnetic in r²SCAN, unlike the real metal; the moments lower it by about 8 meV per atom)", "change_of_net_moment_muB": 2.2}, "structure": {"cell": {"a": 5.594, "b": 7.883, "c": 5.581}, "sites": [["Sr", "4c", 0.0381, 0.25, 0.4932], ["Ir", "4a", 0, 0, 0], ["O", "4c", 0.4874, 0.25, 0.5751], ["O", "8d", 0.208, 0.5385, 0.7078]], "relaxed_in": "r²SCAN", "starting_structure": "a calculated one from the Materials Project"}, "ground_state": {"method": "r²SCAN", "program": "dft", "energy_above_hull_meV_per_atom": 50, "magnetic_order": "ferromagnetic"}, "notes_on_the_results": {"notes": ["Relaxing moves the nearest atoms: 8 O by up to 0.13 Å outwards.", "A learned potential (PET-OMat) gave DFT its first guess, and found no other low minimum by pushing the atoms around this vacancy.", "The remaining notes are on the crystal's structure and ground state.", "The crystal lies 50 meV per atom above another structure of this formula, one built by analogy with a form of CaIrO₃, in space group Cmcm.", "The moments vanish in a run with spin–orbit coupling, so the magnetic order that is given may exist only without it."]}, "run_times": {"this_property": ["The learned potential PET-OMat, relaxations of a supercell with a vacancy (79 atoms, 1 defect position): 64 s on 16 vCPUs (AMD EPYC).", "r²SCAN relaxation in a fixed cell, 2 runs (16 k-points, spin-polarised, 5 steps): 1.9 min (79 atoms) and 2.0 min (80 atoms) on 16 vCPUs (AMD EPYC).", "r²SCAN single point, 2 runs (20 atoms, spin-polarised): 22 s (64 k-points) and 1.7 min (576 k-points) on 4 vCPUs.", "r²SCAN single point, 2 runs (79 atoms, spin-polarised): 72 s (16 k-points) and 10 min (144 k-points) on 16 vCPUs (AMD EPYC).", "Together these used 4.4 vCPU-hours.", "Its runs, timed or not, include those on the perfect crystal, but not any shared ones behind its element's energy."]}}